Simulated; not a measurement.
{"formula": "LaPt4Si", "space_group": "Cmcm", "property": "electric field gradients and quadrupole couplings", "method": {"name": "r²SCAN", "program": "dft", "known_error": "These runs use's own PAW data, which differ from the ground state's."}, "notes": ["The gradients are for atoms at rest. Vzz is the tensor's principal value of largest size. A coupling is the size of eQVzz/h, for the isotope's tabulated quadrupole moment Q (Stone, IAEA, INDC(NDS)-0833, 2021). A site's number counts its element's sites in the structure's order.", "Spin–orbit coupling is left out, which can move the gradients at and beside Pt. In our tests it moved some heavy elements' by next to nothing, and Bi's in Bi₂Se₃ by over half."], "caution": "Some of these results are doubtful; see the notes after them.", "structure": {"cell": {"a": 4.01, "b": 15.565, "c": 6.789}, "sites": [["La", "4c", 0, 0.3981, 0.25], ["Pt", "4a", 0, 0, 0], ["Pt", "4c", 0, 0.5852, 0.25], ["Pt", "8f", 0, 0.1858, 0.0475], ["Si", "4c", 0, 0.7359, 0.25]], "relaxed_in": "r²SCAN", "starting_structure": "a calculated one from the Alexandria database"}, "values": {"sites": {"La": {"Vzz_1e21_V_per_m2": 4.01, "asymmetry": 0.0, "isotope": "139La", "quadrupole_coupling_size_MHz": 20.0, "highest_NQR_line_MHz": 4.28}, "Pt1": {"Vzz_1e21_V_per_m2": 21.3, "asymmetry": 0.74, "Vzz_axis": "at 61° to its shortest bond (to Pt)"}, "Pt2": {"Vzz_1e21_V_per_m2": 11.3, "asymmetry": 0.01, "Vzz_axis": "along b (towards a neighbouring Si)"}, "Pt3": {"Vzz_1e21_V_per_m2": -5.68, "asymmetry": 0.8, "Vzz_axis": "at 15° to its shortest bond (to Si)"}, "Si": {"Vzz_1e21_V_per_m2": 3.11, "asymmetry": 0.09}}}, "ground_state": {"method": "r²SCAN", "program": "dft", "energy_above_hull_meV_per_atom": 121, "magnetic_order": "none"}, "notes_on_the_results": {"notes": ["At Pt3, a coarser mesh of k-points changes the gradient by 5%.", "By Löwdin's projections in the DFT code, Pt1's d orbitals hold 9.03 electrons, and dxy + dx²−y² − (dxz + dyz)/2 − dz² is −0.02, with z along the axis of Vzz; Pt2's d orbitals hold 9.00 electrons, and dxy + dx²−y² − (dxz + dyz)/2 − dz² is +0.11, with z along the axis of Vzz; Pt3's d orbitals hold 8.99 electrons, and dxy + dx²−y² − (dxz + dyz)/2 − dz² is +0.13, with z along the axis of Vzz. These counts move charge from anions to cations, so they compare only between sites with like neighbours, and to about 0.03 electron. A positive imbalance makes Vzz more positive, but uneven p orbitals, which aren't counted, often outweigh it.", "The gradient at Pt1, Pt2 and Pt3 is what is left of large parts that cancel.", "At La and Si, a coarser mesh of k-points may change the gradient by up to a quarter, or by 0.04 × 10²¹ V/m² where it is small.", "We haven't compared a gradient at Pt1, Pt2 and Pt3 with measurement, so the known error doesn't cover it.", "Where the asymmetry is near 1, Vzz's sign and axis say little.", "The remaining notes are on the crystal's structure and ground state.", "Another structure of this formula, one built by analogy with a form of LaNi₄Si, in space group Cmmm, lies 36 meV per atom below the crystal."]}, "run_times": {"this_property": ["r²SCAN single point with electric field gradients (12 atoms, 960 k-points): 2.8 min on 4 vCPUs (Intel Xeon).", "r²SCAN single point with electric field gradients on a coarser k-mesh as a check (12 atoms, 480 k-points): 69 s on 4 vCPUs (Intel Xeon).", "r²SCAN single point (12 atoms, 480 k-points): 20 s on 16 vCPUs (Intel Xeon).", "Together these used 21 vCPU-minutes."]}}